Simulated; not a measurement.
{"formula": "Sc8Cu2Al", "space_group": "C2/m", "property": "electric field gradients and quadrupole couplings", "method": {"name": "r²SCAN", "program": "dft", "known_error": "In our tests on 74 crystals, none a known magnet or with a U, 83 quadrupole couplings lay typically 10% from the measured ones, but small ones can be far off, and in four salts with nearly degenerate d orbitals Fe's Mössbauer splittings were mostly 1.6 to 3 times too large."}, "notes": ["The gradients are for atoms at rest. Vzz is the tensor's principal value of largest size. A coupling is the size of eQVzz/h, for the isotope's tabulated quadrupole moment Q (Stone, IAEA, INDC(NDS)-0833, 2021). A site's number counts its element's sites in the structure's order.", "The gradients are those of the magnetic state, whose order, uneven filling of the orbitals or slight distortion can give a site a gradient or an asymmetry that the structure's symmetry forbids. Where it makes a site's atoms differ, the largest is given. An NQR line leaves out the hyperfine field of that order, which would split it."], "caution": "Some of these results are doubtful; see the notes after them.", "values": {"sites": {"Sc1": {"Vzz_1e21_V_per_m2": -1.57, "asymmetry": 0.56, "isotope": "45Sc", "quadrupole_coupling_size_MHz": 8.37, "highest_NQR_line_MHz": 1.74}, "Sc2": {"Vzz_1e21_V_per_m2": -1.75, "asymmetry": 0.86, "isotope": "45Sc", "quadrupole_coupling_size_MHz": 9.3, "highest_NQR_line_MHz": 1.83}, "Sc3": {"Vzz_1e21_V_per_m2": 0.58, "asymmetry": 0.73, "isotope": "45Sc", "quadrupole_coupling_size_MHz": 3.08, "highest_NQR_line_MHz": 0.621}, "Sc4": {"Vzz_1e21_V_per_m2": 0.63, "asymmetry": 0.28, "isotope": "45Sc", "quadrupole_coupling_size_MHz": 3.35, "highest_NQR_line_MHz": 0.711}, "Cu": {"Vzz_1e21_V_per_m2": -2.61, "asymmetry": 0.67, "Vzz_axis": "at 48° to its shortest bond (to Cu)", "isotope": "63Cu", "quadrupole_coupling_size_MHz": 13.9, "highest_NQR_line_MHz": 7.44}, "Al": {"Vzz_1e21_V_per_m2": -0.51, "asymmetry": 0.86, "isotope": "27Al", "quadrupole_coupling_size_MHz": 1.81, "highest_NQR_line_MHz": 0.489}}}, "structure": {"cell": {"a": 17.675, "b": 3.312, "c": 8.147, "beta": 103.33}, "sites": [["Sc", "4i", 0.1203, 0, 0.474], ["Sc", "4i", 0.193, 0, 0.8557], ["Sc", "4i", 0.3679, 0, 0.8522], ["Sc", "4i", 0.4667, 0, 0.2729], ["Cu", "4i", 0.256, 0, 0.3745], ["Al", "2a", 0, 0, 0]], "relaxed_in": "r²SCAN", "starting_structure": "a calculated one from the Alexandria database"}, "ground_state": {"method": "r²SCAN", "program": "dft", "energy_above_hull_meV_per_atom": 95, "magnetic_order": "antiferromagnetic", "kind_of_order_is_decided_in_this_method": false}, "notes_on_the_results": {"notes": ["By Löwdin's projections, Cu's d orbitals hold 9.71 electrons, and dxy + dx²−y² − (dxz + dyz)/2 − dz² is −0.02, with z along the axis of Vzz. These counts move charge from anions to cations, so they compare only between sites with like neighbours, and to about 0.03 electron. A positive imbalance makes Vzz more positive, but uneven p orbitals, which aren't counted, often outweigh it.", "At Sc1, Sc2, Sc3, Sc4 and Al, a coarser mesh of k-points may change the gradient by up to a quarter, or by 0.04 × 10²¹ V/m² where it is small.", "Where the asymmetry is near 1, Vzz's sign and axis say little.", "The remaining notes are on the crystal's structure and ground state.", "The magnetic order is undecided, since the lowest states are too close to rank with confidence. DFT often gives a metal weak moments that the real one lacks, so this one's may not be real."]}, "run_times": {"this_property": ["r²SCAN single point with electric field gradients, 2 runs (22 atoms, spin-polarised): 3.1 min (225 k-points) and 3.8 min (400 k-points) on 16 vCPUs (AMD EPYC).", "r²SCAN single point (22 atoms, 225 k-points, spin-polarised): 2.9 min on 16 vCPUs (AMD EPYC).", "Together these used 2.6 vCPU-hours."]}}